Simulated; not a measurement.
{"property": "XPS core-level shifts at a defect", "host": "rutile SnO₂", "formula": "SnO2", "space_group": "P4_2/mnm", "defect": "F on a site of O next to a vacancy of Sn", "symbol": "F_O–v_Sn(-3)", "charge": -3, "series": ["Core-level shifts of F in rutile SnO₂", "Core-level shifts of the host's atoms around a guest on a site of O next to a vacancy of Sn in rutile SnO₂"], "method": "Every value is calculated by DFT, and not measured, in the plane-wave PAW program VASP 6.6.1. The cell has 120 sites, on a lattice from r²SCAN in our DFT code, with one mean-value k-point, a cutoff of 410 eV and the PAW files F, O and Sn_d. The start is the lowest state of this charge in an earlier search of many sites, shapes and spins, in r²SCAN and HSE06. Its relaxation is in the meta-GGA r²SCAN, as a closed shell. That state's bonds, charges and core levels are used to choose at most three atoms, within 5.5 Å of the defect. On that structure, r²SCAN, the screened hybrid HSE06 and the GGA PBEsol give each one's binding energy as the difference of two total energies (ΔSCF), without and with a whole core hole. Its electron leaves the cell, the valence electrons relax, and the atoms and the other core electrons are held. The hole has no spin, and there is no spin–orbit coupling. Such an energy holds a constant of the PAW file, so only its shift is given, from a reference in the same supercell. Our own code aligns each cell with the perfect one by its far atoms' core levels, and takes out the potential of a charged defect's images, as Kumagai and Oba's point charges (Phys. Rev. B 89, 195205) in the crystal's calculated static permittivity. Bader charges are from critic2, with the smooth valence density summed in the whole density's basins, so they can differ from all-electron ones. The warm-ups start from neutral atoms' density, which in a charged cell draws a harmless warning from VASP's mixer (BRMIX).", "definitions": "A positive shift is to a higher binding energy. It's that between two peaks of one sample, with one Fermi level, in the limit of few defects. A defect that moves the Fermi level also moves all the peaks together, which isn't counted. A charged defect's own potential is counted, with no screening by free carriers or by a nearby defect of the other sign. The initial-state part is from the Kohn–Sham core level in the ground state, and the screening part is the rest, which is negative where the electrons screen the hole better than at the reference. The final state is the one that an SCF with a closed shell reached, and there are no satellites, widths or intensities. Few atoms lie beside a dilute defect, so a shift doesn't show that its peak could be seen. A small v is a vacancy.", "lab_check": "This method missed its lab check, whose mark was a mean miss of 25%. On 36 shifts of a host's atom with one or two known bonds changed, r²SCAN's mean miss was 0.63 eV, or 56% of the measured shifts' mean size (59% in HSE06 and 52% in PBEsol). Of the 34 that were measured at 0.3 eV or more, it gave 33 the right sign and 1 almost no shift, but it gave the smaller shift of Si–H in silicon the wrong sign. All are lines of O, C, Si, Ge or As, so no metal's line was checked, and none was measured at a lone defect in a bulk crystal. They are of the same bond at a surface, at an interface or in a film, where its strain, screening and charge differ. Our shift was too large in 13 of the 14 where our defect was charged (mostly O–H), and too small in 15 of the 22 where it was neutral. On 6 shifts between two forms of a guest, mostly in heavily doped or implanted samples, r²SCAN's mean miss was 2.55 eV (89%), with every sign right. Most of that miss is from two shifts in SiO₂ between forms of opposite charge, which it made about 2.5 times too large.", "known_error": "In our tests in r²SCAN, a cell about twice as large moved 35 shifts at 16 charged defects by a mean 0.02 eV (1.5% of their mean size) and at most 0.08, and 12 shifts at 6 neutral ones by a mean 0.04 eV (6%) and at most 0.15, at a deep defect in silicon. A cutoff of 600 eV with harder PAW files for the light elements moved 20 shifts by a mean 0.01 eV (0.7%). Like atoms' core levels in the perfect cells differ by up to 0.04 eV, and mostly by under 0.01, so a shift of under 0.1 eV means little. Searching 61 defects again, with three times the random moves, found a lower state at 7 of their 183 stable charges (4%).", "lines": [{"line": "F 1s", "atom": "F1", "which": "the defect's own F", "neighbours_in_r²SCAN": "2 Sn at 2.04 to 2.08 Å", "Bader_charge_in_r²SCAN_e": -0.76, "against": "the line of F_O(+1) in the same crystal", "shift_eV": {"r²SCAN": -2.27, "HSE06": -2.29, "PBEsol": -2.13}, "agreement_between_methods": "The three methods agree on the sign. They span 0.16 eV, or 7% of their mean size.", "parts_in_r²SCAN_eV": {"initial_state": -2.49, "screening": 0.22}, "alignment_and_images_included_in_r²SCAN_eV": -1.48, "reference_sites_in_r²SCAN": [{"neighbours": "3 Sn at 2.20 to 2.21 Å and 1 O at 2.60 Å", "Bader_charge_e": -0.79}]}, {"line": "Sn 3d", "atom": "Sn3", "which": "the Sn whose bonds the defect changes most, or one of several such, which is on or near a site of its own, 2.1 Å from the nearest part of the defect", "neighbours_in_r²SCAN": "5 O at 1.93 to 2.11 Å and 1 F at 2.08 Å", "Bader_charge_in_r²SCAN_e": 2.58, "against": "the line of Sn in the perfect crystal", "shift_eV": {"r²SCAN": -0.98, "HSE06": -0.99, "PBEsol": -0.96}, "agreement_between_methods": "The three methods agree on the sign. They span 0.03 eV, or 3% of their mean size.", "parts_in_r²SCAN_eV": {"initial_state": -1.03, "screening": 0.05}, "alignment_and_images_included_in_r²SCAN_eV": -1.14, "reference_sites_in_r²SCAN": [{"neighbours": "6 O at 2.06 to 2.07 Å", "Bader_charge_e": 2.58}]}, {"line": "O 1s", "atom": "O8", "which": "the O whose bonds the defect changes most, or one of several such, which is on or near a site of its own, 2.2 Å from the nearest part of the defect", "neighbours_in_r²SCAN": "2 Sn at 1.92 to 1.95 Å", "Bader_charge_in_r²SCAN_e": -1.24, "against": "the line of O in the perfect crystal", "shift_eV": {"r²SCAN": -2.64, "HSE06": -2.67, "PBEsol": -2.48}, "agreement_between_methods": "The three methods agree on the sign. They span 0.19 eV, or 7% of their mean size.", "parts_in_r²SCAN_eV": {"initial_state": -2.7, "screening": 0.06}, "alignment_and_images_included_in_r²SCAN_eV": -1.11, "reference_sites_in_r²SCAN": [{"neighbours": "3 Sn at 2.06 to 2.07 Å", "Bader_charge_e": -1.29}]}], "structure_in_r²SCAN": {"shape": "One F lies on a 3-fold site of O, with 2 Sn at 2.04 to 2.08 Å. A 6-fold site of Sn is empty, 2.25 Å from the F.", "largest_force_eV_per_Å": 0.03, "triplet_above_the_closed_shell_at_this_structure_and_k_point_eV": 2.17, "nearest_and_most_shifted_atoms": {"columns": "atom, x, y and z (Å from the defect's middle), Bader charge (e), and initial-state shift (eV; F 1s, O 1s and Sn 3d) from its own site in the perfect crystal, or for one of the defect's own atoms from its reference", "rows": ["F1 0.496 0.491 0.884 -0.76 -2.49", "Sn2 1.938 1.930 0.707 +2.59 -0.58", "Sn3 -0.582 -0.580 2.302 +2.58 -1.03", "O4 -1.964 1.019 -0.865 -1.18 -2.35", "O5 1.014 -1.962 -0.866 -1.18 -2.35", "O6 -1.466 -1.456 0.824 -1.23 -2.36", "O7 0.499 0.486 -2.595 -1.24 -2.68", "O8 -1.487 -1.477 -2.599 -1.24 -2.70", "O9 2.827 0.968 2.300 -1.29 -0.68", "O10 0.978 2.825 2.302 -1.29 -0.64", "O11 -1.918 0.989 2.326 -1.29 -0.89", "O12 0.973 -1.931 2.325 -1.29 -0.89", "O13 0.986 2.826 -0.856 -1.29 -0.81", "O14 2.835 0.975 -0.856 -1.29 -0.80", "O15 0.406 0.403 3.891 -1.29 -0.79", "Sn16 -0.493 -0.497 -3.957 +2.57 -1.69", "Sn17 1.842 -2.854 0.677 +2.53 -1.17", "Sn18 -2.845 -2.833 -2.485 +2.55 -1.20"]}, "references": {"F_O(+1)": "One F lies on a 3-fold site of O, with 3 Sn at 2.20 to 2.21 Å and 1 O at 2.60 Å."}, "primitive_cell_Å": ["0.0000 0.0000 3.2007", "4.7596 0.0000 0.0000", "0.0000 4.7596 0.0000"], "supercell_matrix": [[-2, 2, -1], [2, -1, -2], [-2, -2, 1]], "nearest_image_Å": 12.4}, "run_times": ["r²SCAN relaxation in VASP, with core levels and a triplet's single point, 2 runs (119 to 120 atoms): 454 to 640 s each on 16 vCPUs (AMD EPYC, Intel Xeon).", "r²SCAN relaxation of the perfect cell in VASP, with core levels (120 atoms): 275 s on 16 vCPUs (AMD EPYC).", "r²SCAN single point in VASP, and its Bader charges in critic2, 3 runs (119 to 120 atoms): 169 to 283 s each on 16 vCPUs (AMD EPYC, Intel Xeon).", "r²SCAN single points without a core hole and with each, in VASP, from a semilocal warm-up, 4 runs (119 to 120 atoms): 376 to 647 s each on 16 vCPUs (AMD EPYC).", "HSE06 single point without a core hole, in VASP, from a semilocal warm-up, 3 runs (119 to 120 atoms): 678 to 1,035 s each on 16 vCPUs (AMD EPYC).", "HSE06 single point with a core hole, in VASP, from a semilocal warm-up, 6 runs (119 to 120 atoms): 631 to 1,626 s each on 16 vCPUs (AMD EPYC, Intel Xeon).", "PBEsol single points without a core hole and with each, in VASP, from a semilocal warm-up, 4 runs (119 to 120 atoms): 220 to 517 s each on 16 vCPUs (AMD EPYC, Intel Xeon).", "PBEsol single point without a core hole, in VASP, from a semilocal warm-up (120 atoms): 95 s on 16 vCPUs (Intel Xeon)."]}